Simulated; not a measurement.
{"formula": "NiIr8", "space_group": "I4/mmm", "property": "plasma frequency and Fermi velocity", "method": {"name": "r²SCAN", "program": "The DFT code and BoltzTraP2 26.3.1", "known_error": "In our tests on 28 metals, its plasma frequencies missed the measured ones by 13% in the median and were mostly too high, most of all in the magnets Fe and FeSn, at 1.7 and 2.6 times the measured."}, "notes": ["BoltzTraP2 interpolated the bands from 2730 irreducible k-points. The sums over the Fermi surface are at 300 K, without spin–orbit coupling. The plasma frequency is Drude's, unscreened. All electrons are taken to have one mean free path λ, which isn't calculated. Correlations that make electrons heavier are left out."], "structure": {"cell": {"a": 8.09, "c": 3.816}, "sites": [["Ni", "2a", 0, 0, 0], ["Ir", "8h", 0.3329, 0.3329, 0], ["Ir", "8i", 0.3329, 0, 0]], "relaxed_in": "r²SCAN", "starting_structure": "a calculated one from the Alexandria database"}, "values": {"plasma_frequency_eV": 5.96, "rms_fermi_velocity_1e5_m_per_s": 4.24, "resistivity_times_mean_free_path_1e-16_ohm_m2": 6.39, "lowest_plasma_frequency_eV": 5.87, "highest_plasma_frequency_eV": 6.12, "resistivity_times_mean_free_path_along_best_axis_1e-16_ohm_m2": 5.9, "resistivity_times_mean_free_path_along_worst_axis_1e-16_ohm_m2": 6.66}, "ground_state": {"method": "r²SCAN", "program": "dft", "energy_above_hull_meV_per_atom": 33, "magnetic_order": "none"}, "notes_on_the_results": {"notes": ["The plasma frequency is 5.87 eV in the ab plane and 6.12 along c, with a root mean square of 5.96. On their own k-mesh, these sums have 1.05 states per eV and atom at the Fermi level.", "The resistivity times λ is 6.66 × 10⁻¹⁶ Ω m² in the ab plane and 5.90 along c, with a harmonic mean of 6.39."]}, "run_times": {"this_property": ["r²SCAN single point with band energies, 2 runs (9 atoms, 360 k-points): 13 s (bands at 78 k-points) and 20 s (bands at 159 k-points) on 4 vCPUs (AMD EPYC).", "r²SCAN single point with band energies, 9 runs (9 atoms, 360 k-points): from 9 s (bands at 320 k-points) to 22 s (bands at 910 k-points) on 16 vCPUs (AMD EPYC), summing to 2.3 min.", "BoltzTraP2, band interpolation and Boltzmann transport, 5 runs (9 atoms, 13 bands): from 5 s (78 irreducible k-points) to 55 s (2,730 irreducible k-points) on 4 vCPUs, summing to 86 s.", "Together these used 45 vCPU-minutes."]}}